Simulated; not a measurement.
{"formula": "GdNiB5O10", "space_group": "P2_1/c", "property": "Mössbauer parameters", "of": {"nucleus": "155Gd"}, "method": {"name": "r²SCAN", "program": "dft", "known_error": "In our tests its isomer shifts missed 17 measured ones by 0.02 mm/s on average, of a range of 0.7."}, "notes": ["The parameters are for atoms at rest. Velocities are for the γ ray of 86.5 keV. They are calculated without the U, on the structure and in the magnetic order that r²SCAN+U gave. The coupling is eQVzz, for the ground level's tabulated quadrupole moment Q of +1270 mb (Stone, IAEA, INDC(NDS)-0833, 2021).", "The isomer shift is against a source in SmPd₃, from the density at the nucleus by a straight line that is fitted to the measured shifts of 17 sites. Thirteen of those sites are in closely related silicides, and none is in an oxide. In our tests on three metals, Vzz was 0.4 to 1.6 times the measured one.", "Spin–orbit coupling is left out, which can move the gradients at and beside Gd. In our tests it moved some heavy elements' by next to nothing, and Bi's in Bi₂Se₃ by over half.", "The gradients are those of the magnetic state, whose order, uneven filling of the orbitals or slight distortion can give a site a gradient or an asymmetry that the structure's symmetry forbids.", "The remaining notes are on the crystal's structure and ground state.", "In our tests on oxides, the gap in r²SCAN with a U missed measured ones by 0.5 eV on average, and was about as often too wide as too narrow.", "r²SCAN+U can choose the wrong magnetic order, or give one to a crystal that really has none."], "caution": "The crystal's structure or ground state is in some doubt; see the notes after the results.", "values": {"sites": {"Gd": {"isomer_shift_mm_per_s": 0.61, "quadrupole_coupling_mm_per_s": -11.19, "Vzz_1e21_V_per_m2": -25.4, "asymmetry": 0.46, "Vzz_axis": "towards a neighbouring O"}}}, "structure": {"cell": {"a": 8.533, "b": 7.564, "c": 12.307, "beta": 129.98}, "sites": [["Gd", "4e", 0.0556, 0.1794, 0.2375], ["Ni", "4e", 0.4712, 0.5897, 0.8713], ["B", "4e", 0.0866, 0.6759, 0.6048], ["B", "4e", 0.1556, 0.6017, 0.994], ["B", "4e", 0.2794, 0.0337, 0.0567], ["B", "4e", 0.3413, 0.575, 0.255], ["B", "4e", 0.4767, 0.1881, 0.9107], ["O", "4e", 0.0272, 0.7284, 0.9813], ["O", "4e", 0.0958, 0.1082, 0.9205], ["O", "4e", 0.1187, 0.5562, 0.8743], ["O", "4e", 0.1913, 0.7044, 0.2273], ["O", "4e", 0.2344, 0.5288, 0.6496], ["O", "4e", 0.3143, 0.0925, 0.8], ["O", "4e", 0.3134, 0.5346, 0.1242], ["O", "4e", 0.3299, 0.6236, 0.51], ["O", "4e", 0.4217, 0.1509, 0.4292], ["O", "4e", 0.4558, 0.1518, 0.1385]], "relaxed_in": "r²SCAN+U (U = 2.4 eV on Ni)", "starting_structure": "a measured one from the Crystallography Open Database"}, "ground_state": {"method": "r²SCAN+U", "program": "dft", "energy_above_hull_meV_per_atom": 0, "magnetic_order": "ferrimagnetic", "kind_of_order_is_decided_in_this_method": false}, "notes_on_the_results": {"notes": ["No hyperfine field is given, since in our tests at Eu and Gd its contact part was 3 to 8 times the whole measured field.", "The remaining notes are on the crystal's structure and ground state.", "The magnetic order is undecided, since the lowest states are too close to rank with confidence."]}, "run_times": {"this_property": ["r²SCAN single point, 2 runs (68 atoms, spin-polarised): 28 s (3×3×3 k-mesh) and 40 s (75 k-points) on 16 vCPUs (AMD EPYC).", "r²SCAN single point with electric field gradients (68 atoms, 75 k-points, spin-polarised): 3.1 min on 16 vCPUs (AMD EPYC).", "Together these used 68 vCPU-minutes."]}}